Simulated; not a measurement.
{"formula": "CsLiY2O4", "space_group": "Cmcm", "property": "spin–orbit splittings at the band edges", "method": {"name": "r²SCAN with spin–orbit coupling", "program": "dft", "known_error": "In our tests on 11 semiconductors with no atom heavier than tellurium, r²SCAN's split-off energies were typically 5% under the measured ones (in Carrier and Wei, arXiv:cond-mat/0403409), while its gaps are usually too narrow, and its spin splittings have had only one test against measurement (Sakano et al., arXiv:1205.3005)."}, "notes": ["The bands, and so the gap, were made self-consistent with spin–orbit coupling, with no atom moved.", "The crystal has an inversion, which with time reversal keeps every level twofold, so no band's spins are split.", "Coordinates of k are in the reciprocal axes of the conventional cell.", "The remaining notes are on the crystal's structure and ground state.", "The gap in r²SCAN is typically 20 to 30% too narrow, by our tests."], "structure": {"cell": {"a": 3.497, "b": 11.867, "c": 11.723}, "sites": [["Cs", "4c", 0, 0.0986, 0.25], ["Li", "4c", 0, 0.8164, 0.25], ["Y", "8f", 0, 0.3641, 0.0582], ["O", "4a", 0, 0, 0], ["O", "4c", 0, 0.3901, 0.25], ["O", "8f", 0, 0.2469, 0.5963]], "relaxed_in": "r²SCAN", "starting_structure": "a calculated one from the Alexandria database"}, "values": {"r²SCAN_gap_without_the_coupling_eV": 4.13, "r²SCAN_gap_with_the_coupling_eV": 4.14, "valence_top_at": "near k = (0.14, 0, 0.5)", "conduction_bottom_at": "zone-boundary point k = (0, 1, 0)", "valence_spin_splitting_meV": 0, "valence_spin_splitting_coefficient_α_eV_Å": 0, "conduction_spin_splitting_meV": 0, "conduction_spin_splitting_coefficient_α_eV_Å": 0}, "ground_state": {"method": "r²SCAN", "program": "dft", "energy_above_hull_meV_per_atom": 0, "magnetic_order": "none"}, "notes_on_the_results": {"notes": ["Without the coupling, neither edge is a threefold level that lies clear of the other bands, so no split-off energy is given."]}, "run_times": {"this_property": ["r²SCAN+SOC single point with band energies (16 atoms, 48 k-points, with a search for the band edges over many further k-points): 29 s on 16 vCPUs (Intel Xeon)."]}}